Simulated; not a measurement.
{"film": "amorphous Ga–Zn oxide (Ga:Zn = 1:2)", "defect": "one H in an oxygen vacancy", "method": "Plane-wave PAW DFT in VASP 6.6.1, with the potentials In_d, Ga_d_GW, Zn, O and H, at 450 eV, in a periodic amorphous cell of about 72 metal atoms, made self-consistent at the one k-point (¼, ¼, ¼). Each run begins with a rough one in PBEsol, which in a charged cell gives a BRMIX warning, as it starts from neutral atoms. Every run is a single point at a structure that r²SCAN relaxed in our DFT code, in a cell that a learned potential had quenched. A defect's structure is a minimum from a search about one site. It needn't be the lowest there, nor its charge the stable one. The cell has one defect for about 100 O, and a uniform background cancels any charge. Its O are matched to the perfect film's by the least movement, which also names any vacant site, and a distance from the defect is from the nearest of that site and its H. r²SCAN and LAK are meta-GGAs, and HSE06 is a screened hybrid. A shift is a core electron's binding energy, as XPS sees it, less its element's mean in the perfect cell. An initial-state shift has no hole, and is that of the depth of r²SCAN's 1s level, for the metals too. A shift with the hole comes from the cost in total energy of taking an electron from one atom's O 1s, In 3d, Ga 2p or Zn 2p shell and out of the cell, while the valence electrons relax, without spin, and the atoms and the other core electrons are held. That cost less the 1s level's depth is set against its mean over eight O, or two atoms of that metal, drawn at random from the perfect cell, and the difference is added to the initial-state shift. A defect's cell is aligned with the perfect one on the levels of the half of the atoms that lie furthest from the defect. The atoms described are any hydroxyl's O, the nearest metal to any H on metal and, where electrons are trapped, the nearby metal or pair of metals whose spheres gain most s electrons in r²SCAN. Beside an H, those must also match the metals that hold the electrons in our DFT code. If that leaves no O or no metal, the most changed one is added, which is that within 4 Å whose 1s level the defect moves most, up or down. In, Ga and Zn count as bonded to O within 2.65, 2.35 and 2.5 Å, and to H within 2.45, 2.2 and 2.25, and H to O within 1.3.", "film's_making": "The film is modelled by 7 cubic, periodic and stoichiometric cells of 156 atoms, with no surface and no hydrogen of their own. A learned potential cooled each from a melt, at 30 K/ps from 1,900 to 700 K, at no pressure. Most compositions were cooled more slowly, but those like this one then tend to crystallise. 1 more of this film's cells was dropped for beginning to crystallise. r²SCAN relaxed the cells to zero pressure, though a cube keeps a shear stress of about 1 GPa, and aged them: it put a vacancy (neutral, and +2) or a proton at each O, or a hydride beside each metal atom, relaxed, undid that and relaxed again, and kept any form that was over 0.04 eV lower with no O–O or metal–metal bond. A wider search can still find lower ones. A sputtered or ALD film isn't made so, and its structure may differ.", "known_errors": "An initial-state shift can have the wrong sign beside a defect: in our first 450 or so defects, r²SCAN's hole added 0.4 to 1.0 eV at a hydroxyl, and took 0.3 to 1.0 eV from a metal with trapped electrons, 0.2 ± 0.1 from a hydride's metal and 0.1 ± 0.2 from an O beside a vacancy. Beside a charged defect that was alone, with no free carriers, the shifts would be roughly 0.2 eV higher for each positive charge and lower for each negative one, which can be 100% of them, and that isn't added. The few drawn atoms leave the zero of the shifts with a hole unsure by about 0.04 eV, or 8% of a shift of 0.5 eV. In five defects' cells, a cutoff of 600 eV or four k-points moved r²SCAN's shifts by at most 0.01 eV, or 2% of their mean size. Between gases, such shifts were within about 5% of those of PySCF with all electrons, though each metal had only two or three gases. No larger cell was tried, and no second code has repeated a film.", "lab_check": "Against hydroxyls' measured O 1s shifts in eight crystalline hydroxides and oxyhydroxides, r²SCAN's were 14% (0.16 eV) off on average, mostly too small, which passes our bar of 25%. LAK's and HSE06's were 12% off. In amorphous InGaZnO₄, ZnGa₂O₄ and ZnAl₂O₄, seven separations of O 1s from a metal's line, less the same in that metal's own oxide, were 92% (0.23 eV) off in r²SCAN, which misses that bar, though the sources themselves scatter by 0.1 to 0.3 eV. The shifts of metal–metal bonds in GaSe and InSe had the right sign and were 33% too small, but are too few for a test. No shift at a vacancy or a hydride was checked.", "series": "XPS shifts: single H atoms in oxygen vacancies in amorphous Ga–Zn oxide (Ga:Zn = 1:2)", "cell": {"name": "cell 2, site 108", "atoms_with_no_defect": "Ga24 Zn48 O84", "side_Å": 12.45, "film's_density_g/cm³": 5.14}, "charge": "+1", "hydrogen_is": "H on metal", "metals_about_the_vacant_site_in_the_perfect_film": "Ga2Zn2", "atoms_within_4_Å_of_the_defect_or_described_below,_by_their_numbers_in_this_cell,_xyz_in_Å": "the vacant site: 0.21 -0.49 -0.04; H 155: 0.00 0.00 0.00; Ga 17: 1.27 0.84 -0.25; Zn 33: -2.03 -1.51 0.06; O 88: -2.66 0.42 0.32; O 118: 2.88 -0.10 -0.33; Zn 52: 0.75 -2.93 -1.17; O 97: -1.26 -2.15 1.72; O 146: 1.37 1.81 -1.82; Zn 34: -1.87 1.85 1.26; O 132: -0.25 0.88 2.78; O 112: 1.62 2.27 1.00; O 145: -1.18 -2.90 -1.38; O 131: 1.26 -3.39 0.62; O 135: -1.22 0.53 -2.96; O 106: 1.78 -1.95 -2.50; O 90: 2.11 -1.23 2.52; O 72: -1.03 3.39 0.24; Ga 11: -0.36 -3.75 1.42; Ga 19: 0.20 1.66 -3.21; Ga 6: 3.34 -1.10 -1.78; Ga 22: 0.91 -0.44 3.55; Ga 15: 1.03 2.21 2.77; Zn 48: 3.61 -0.43 1.42", "about_this_form": ["The film doesn't go back once this defect is undone, so its changes include a lasting rearrangement."], "atoms": [{"line": "O 1s of atom 145", "is": "the most changed O within 4 Å", "neighbours_(and_how_many_O_each_metal_has)": "Zn at 1.94 Å (4 O), Zn at 2.03 Å (4 O), Ga at 2.08 Å (5 O), Zn at 2.17 Å (4 O)", "from_the_defect_Å": 3.08, "in_the_perfect_film": "Ga at 1.92 Å (5 O), Zn at 1.93 Å (4 O), Zn at 1.94 Å (4 O)", "moved_from_there_Å": 0.3, "initial-state_shift_in_r²SCAN_eV": 0.3, "of_which_the_change_from_the_perfect_film_eV": 0.48, "shift_with_the_hole_eV": {"r²SCAN": 0.04, "LAK": 0.02, "HSE06": 0.04}}, {"line": "Ga 2p of atom 17", "is": "the nearest metal to an H on metal", "neighbours": "O at 1.85, 1.86 and 1.93 Å; H at 1.54 Å; nearest metal Zn at 3.15 Å", "from_the_defect_Å": 1.54, "in_the_perfect_film": "O at 1.81, 1.84, 1.87 and 1.89 Å; nearest metal Ga at 3.00 Å", "moved_from_there_Å": 0.25, "initial-state_shift_in_r²SCAN_eV": 0.21, "of_which_the_change_from_the_perfect_film_eV": -0.37, "shift_with_the_hole_eV": {"r²SCAN": 0.16, "LAK": 0.16, "HSE06": 0.17}}], "other_atoms_within_4_Å": {"columns": "the atom (and its neighbours), its distance from the defect in Å, its initial-state shift in r²SCAN, and the change in that from the perfect film, in eV", "rows": ["Zn 33 (4 O) 2.45 -0.14 -0.09", "O 88 (GaZn2) 2.72 -0.52 0.17", "O 118 (Ga2Zn) 2.72 0.14 -0.16", "Zn 52 (4 O) 2.74 0.20 0.07", "O 97 (Ga2Zn, was Ga3) 2.83 0.14 -0.25", "O 146 (Ga2Zn) 2.91 0.13 -0.33", "Zn 34 (4 O) 2.91 0.43 0.40", "O 132 (Ga2Zn2) 2.93 0.40 -0.24", "O 112 (Ga2Zn2) 2.96 0.75 -0.12", "O 131 (GaZn3) 3.15 0.04 -0.14", "O 135 (GaZn2) 3.24 -0.41 -0.30", "O 106 (GaZn3) 3.26 0.35 -0.10", "O 90 (GaZn2) 3.27 -0.44 0.05", "O 72 (GaZn2) 3.55 -0.08 0.01", "Ga 11 (4 O) 3.61 -0.13 -0.19", "Ga 19 (4 O) 3.62 -0.29 -0.39", "Ga 6 (4 O) 3.63 -0.20 -0.13", "Ga 22 (4 O) 3.66 0.50 0.27", "Ga 15 (4 O) 3.69 0.69 0.36", "Zn 48 (4 O) 3.71 -0.38 -0.08"]}, "initial-state_shifts_in_r²SCAN_of_the_cell's_83_O": {"mean_change_from_the_perfect_film_of_the_12_within_4_Å_eV": -0.08, "greatest_eV": {"here": 1.3, "at_the_same_sites_in_the_perfect_film": 0.88}, "number_over_+0.8_eV": {"here": 3, "at_the_same_sites_in_the_perfect_film": 2}}, "rough_addition_to_the_shifts_beside_the_defect_if_it_were_alone,_with_no_background_or_free_carriers,_as_a_point_charge_in_the_film's_calculated_static_permittivity_eV": 0.25, "mean_seconds_for_one_hole_on_16_vCPUs,_with_the_last_two_starting_from_r²SCAN's_orbitals": {"the start in PBEsol": 324, "r²SCAN": 472, "LAK": 504, "HSE06": 3113}, "run_times": ["r²SCAN ground state, with core levels and field gradients, in VASP, 2 runs (156 atoms): 435 to 499 s each on 16 vCPUs (AMD EPYC, Intel Xeon).", "single points with a core hole in r²SCAN, then LAK, then HSE06, in VASP, 2 runs (156 atoms): 4,363 to 4,466 s each on 16 vCPUs (AMD EPYC).", "LAK ground state, with core levels and field gradients, in VASP (156 atoms): 392 s on 16 vCPUs (Intel Xeon).", "HSE06 ground state, with core levels and field gradients, in VASP (156 atoms): 2,699 s on 16 vCPUs (Intel Xeon)."]}